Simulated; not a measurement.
{"formula": "PuSn3", "space_group": "Pm-3m", "property": "surface energy and work function", "of": {"face": "(1 1 0)", "termination": "half a plane of Sn, with PuSn at 1.64 Å beneath it as cut"}, "method": {"name": "r²SCAN on a slab", "program": "dft", "known_error": "In our r²SCAN tests on four faces of Fe and Ni, work functions were 0.25 to 1.0 eV too low, and Fe's mean surface energy matched measurement; other magnets' are untested."}, "notes": ["The slab was started in the crystal's magnetic order, and no other was tried at the face.", "Its f electrons can settle in other orbitals than the crystal's, which isn't checked directly. In our tests that moved a metal's surface energy by about 0.1 J/m², and made an oxide's far too high.", "The surface stress is rough: in our test on one face of a metal, it went from 0.8 to 1.9 N/m with the mesh and the thickness.", "The moments are sizes, for each element's outermost atoms, however deep those lie. Each is within a sphere whose radius is about 0.4 of its atom's shortest bond, so a change in that bond at the face changes the value by that alone.", "The cut leaves half of one plane on each side, and a face that ends in a whole plane can have very different values.", "The cut breaks 19.3 Pu–Sn (3.29 to 3.31 Å) and 19.3 Sn–Sn (3.29 to 3.31 Å) bonds per nm², for the two new faces together.", "The slab is bare and stoichiometric. A learned potential (PET-OMat) chose its cut and starting positions, from which r²SCAN relaxed it. A reconstruction may have been missed, and no other thickness was tried.", "The values leave out spin–orbit coupling.", "The remaining notes are on the crystal's structure and ground state.", "A partly filled 5f shell has several states in r²SCAN, and a calculation can end in one that is up to 0.1 eV per atom above the lowest, with another gap and another ranking of the magnetic orders. In our tests, r²SCAN's volumes for metals with moments on plutonium ran from 6% too small to 10% too large.", "The ground state's moments on plutonium are the spins alone, without the orbital moments that spin–orbit coupling brings. The real moments on plutonium, and their order, may be quite different, and in many such metals they vanish.", "DFT can miss strong correlation in the 5f bands of plutonium, so the real states at the Fermi level may be quite different.", "r²SCAN can give a metal moments that are too large, or that the real one lacks, and can choose the wrong order."], "caution": "The crystal's structure or ground state is in some doubt; see the notes after the results.", "values": {"surface_energy_J_per_m2": 0.78, "work_function_eV": 3.99, "tensile_surface_stress_averaged_over_directions_N_per_m": 0.6, "outer_atoms_move_out_from_slab_middle_A": {"Sn": -0.12}, "moment_within_spheres_of_topmost_atoms_μB": {"Pu": 5.24}, "their_moment_within_spheres_in_the_crystal_μB": {"Pu": 5.26}}, "structure": {"cell": {"a": 4.672}, "sites": [["Pu", "1a", 0, 0, 0], ["Sn", "3c", 0, 0.5, 0.5]], "relaxed_in": "r²SCAN", "starting_structure": "a measured one from the Crystallography Open Database", "slab": {"atoms": 32, "thickness_A": 13.1, "surface_cell": {"a": 6.57, "b": 9.44, "gamma": 90.0}}}, "ground_state": {"method": "r²SCAN", "program": "dft", "energy_above_hull_meV_per_atom": 0, "magnetic_order": "antiferromagnetic"}, "notes_on_the_results": {"notes": ["Another cut of this face gives 0.78 J/m², as the mean of its two sides.", "Another cut of this face gives 0.77 J/m².", "The remaining notes are on the crystal's structure and ground state.", "In its magnetic order, a distortion strains the crystal by up to 1.0%, which is averaged out in the structure that is given."]}, "run_times": {"this_property": ["The learned potential PET-OMat, first guess at the structure, which DFT may not use (8 atoms): 6 s on 4 vCPUs (AMD EPYC).", "The learned potential PET-OMat, screening and relaxations of candidate slabs, 3 runs (at most 96 atoms): from 30 s (1 face) to 75 s (9 faces) on 16 vCPUs, summing to 2.3 min.", "r²SCAN relaxation in a fixed cell, 5 runs (spin-polarised, cell with vacuum): from 7.2 min (32 atoms, 24 k-points, 4 steps) to 71 min (32 atoms, 24 k-points, 5 steps) on 16 vCPUs, summing to 3.0 h.", "r²SCAN single point, 8 runs (spin-polarised): from 32 s (8 atoms, 1,134 k-points) to 41 min (32 atoms, 54 k-points, cell with vacuum) on 16 vCPUs (Intel Xeon), summing to 82 min.", "r²SCAN single point (32 atoms, 54 k-points, spin-polarised, cell with vacuum): 16 min on 32 vCPUs (Intel Xeon).", "r²SCAN relaxation in a fixed cell, with its SCF unconverged (16 atoms, 48 k-points, spin-polarised, cell with vacuum): 11 min on 16 vCPUs (Intel Xeon).", "Together these used 82 vCPU-hours.", "These runs were for 5 cuts of its faces together."]}}